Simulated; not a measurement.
{"formula": "RbGe3NbO9", "space_group": "P-6c2", "property": "lattice thermal conductivity", "of": {"temperature_K": 300}, "method": {"name": "harmonic phonons by finite displacements in r²SCAN", "program": "Our DFT code for the forces and phonopy 4.13 for the interpolation, with our own scripts for the force constants and sums", "known_error": "In our tests of r²SCAN, 11 of 136 crystals with a measured structure had an imaginary mode, and in 7 crystals whose lowest mode was at 20i to 73i cm⁻¹, VASP's lay within 9 cm⁻¹ of it."}, "notes": ["The remaining notes are on the crystal's structure and ground state.", "In a wide-gap oxide of Ti, V, Nb, Ta, Mo or W, the gap in r²SCAN is typically 0 to 15% below the measured edge of absorption, by our tests."], "caution": "Some of these results are doubtful; see the notes after them.", "structure": {"cell": {"a": 7.072, "c": 10.218}, "sites": [["Rb", "2a", 0, 0, 0], ["Ge", "6k", 0.4539, 0.0442, 0.25], ["Nb", "2c", "1/3", "2/3", 0], ["O", "6k", 0.4031, 0.2641, 0.25], ["O", "12l", 0.1059, 0.4359, 0.1105]], "relaxed_in": "r²SCAN", "starting_structure": "a measured one from the Crystallography Open Database"}, "values": {"conductivity_W_per_m_K": null}, "ground_state": {"method": "r²SCAN", "program": "our DFT code", "energy_above_hull_meV_per_atom": 10, "magnetic_order": "none"}, "notes_on_the_results": {"notes": ["No conductivity was calculated, since the Boltzmann equation needs every phonon to be real.", "There are imaginary modes at 2 of the 5 wavevectors that were calculated. The lowest calculated mode is 15i cm⁻¹ at K. It has 45% of its kinetic energy on O and 44% on Rb. Rb moves furthest. So the crystal would probably distort at 0 K, unless zero-point motion prevents it. Heat can make such a structure stable, which harmonic phonons can't show."]}, "run_times": {"this_property": ["Our DFT code, r²SCAN single point, 2 runs (28 atoms): 26 s (48 k-points) and 28 s (36 k-points) on 4 vCPUs (AMD EPYC).", "Our DFT code, r²SCAN single point, 90 runs: from 12 s (28 atoms, 48 k-points) to 55 s (84 atoms, 12 k-points) on 16 vCPUs, summing to 41 min.", "Our DFT code, r²SCAN DFPT permittivity and Born charges with their ground state (28 atoms, 48 k-points, further k-points of its own for the field's response): 24 s on 16 vCPUs (AMD EPYC).", "phonopy, phonon spectrum and thermal properties from given force constants (28 atoms): 13 s on 4 vCPUs (Intel Xeon).", "phonopy, phonon density of states from given force constants (28 atoms): 3 s on 4 vCPUs (Intel Xeon).", "Together these used 11 vCPU-hours."]}}